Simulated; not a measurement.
{"series": "Pt in the voids of amorphous Ti–Si–N with 43 to 50% N", "what_changes": "the share of Si", "about": "These values are gathered from the members' own records, and the series may have further members that aren't given here. A pair of members is compared in the methods that have both. The methods disagree on it if two put it in opposite orders, each by more than any stated margin, and it's otherwise too close to tell if one is within that margin. Signs are counted likewise. A percentage is null where the mean size is within the margin. Agreement between methods doesn't show that they're right.", "quantities": [{"quantity": "the mean solution energy of an extra atom that was put into a void, against its element, in eV", "methods_and_checks": ["Plane-wave PAW DFT, on paths that a learned potential proposed, in cells of 100 to 120 atoms that learned potentials quenched. The other methods are single points on them, and PBEsol's and RPBE's are scaled to their own volumes. This missed its check. It rests on three loose measurements of Cu's activation energy, with a mark of 25% on average. The last probably includes the energy of solution, and our mean top over the element is 58% under it. We found no value that we could use for amorphous Ta–N, Ta–Si–N, Ti–Si–N, W–N or a carbide. In 32 scored cases in metallic glasses the same barrier was on average 53% off, and too low in all. So these single hops' barriers and rates shouldn't be taken for those of long-range diffusion. No solution energy was checked. Sites differ, so in nitrides and carbides a case's mean solution energy has a standard error of about 0.24 eV (34% of its typical size), and its mean barrier one of 0.23 eV (18%). In other hosts those are 0.16 eV (26%) and 0.18 eV (16%)."], "members": [{"member": "amorphous TiN", "note": "In 1 of 4 places it took a host atom's site. Its record has doubts on 2 of 4 places.", "r²SCAN": 0.48, "PBEsol": 0.47, "RPBE": 0.59}, {"member": "amorphous Ti₄₂Si₈N₅₀", "note": "In 1 of 6 places it took a host atom's site. Its record has doubts on 1 of 6 places.", "PBEsol": -0.49, "RPBE": -0.32}, {"member": "amorphous Ti₃₅Si₂₂N₄₃"}]}, {"quantity": "the mean barrier of the lowest single hop that was found from where it came to rest, in eV", "methods_and_checks": ["Plane-wave PAW DFT, on paths that a learned potential proposed, in cells of 100 to 120 atoms that learned potentials quenched. The other methods are single points on them, and PBEsol's and RPBE's are scaled to their own volumes. This missed its check. It rests on three loose measurements of Cu's activation energy, with a mark of 25% on average. The last probably includes the energy of solution, and our mean top over the element is 58% under it. We found no value that we could use for amorphous Ta–N, Ta–Si–N, Ti–Si–N, W–N or a carbide. In 32 scored cases in metallic glasses the same barrier was on average 53% off, and too low in all. So these single hops' barriers and rates shouldn't be taken for those of long-range diffusion. No solution energy was checked. Sites differ, so in nitrides and carbides a case's mean solution energy has a standard error of about 0.24 eV (34% of its typical size), and its mean barrier one of 0.23 eV (18%). In other hosts those are 0.16 eV (26%) and 0.18 eV (16%)."], "members": [{"member": "amorphous TiN", "note": "In 1 of 4 places it took a host atom's site. Its record has doubts on 2 of 4 places.", "r²SCAN": 1.75, "PBEsol": 1.81, "RPBE": 1.57}, {"member": "amorphous Ti₄₂Si₈N₅₀", "note": "In 1 of 6 places it took a host atom's site. Its record has doubts on 1 of 6 places.", "PBEsol": 1.47, "RPBE": 1.55}, {"member": "amorphous Ti₃₅Si₂₂N₄₃"}]}, {"quantity": "the mean energy at that hop's top, against the guest's element, in eV", "methods_and_checks": ["Plane-wave PAW DFT, on paths that a learned potential proposed, in cells of 100 to 120 atoms that learned potentials quenched. The other methods are single points on them, and PBEsol's and RPBE's are scaled to their own volumes. This missed its check. It rests on three loose measurements of Cu's activation energy, with a mark of 25% on average. The last probably includes the energy of solution, and our mean top over the element is 58% under it. We found no value that we could use for amorphous Ta–N, Ta–Si–N, Ti–Si–N, W–N or a carbide. In 32 scored cases in metallic glasses the same barrier was on average 53% off, and too low in all. So these single hops' barriers and rates shouldn't be taken for those of long-range diffusion. No solution energy was checked. Sites differ, so in nitrides and carbides a case's mean solution energy has a standard error of about 0.24 eV (34% of its typical size), and its mean barrier one of 0.23 eV (18%). In other hosts those are 0.16 eV (26%) and 0.18 eV (16%)."]}]}